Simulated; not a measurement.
{"formula": "CaPd2Sb2", "space_group": "I4/mmm", "property": "electric field gradients and quadrupole couplings", "method": {"name": "r²SCAN", "program": "our DFT code", "known_error": "In our tests on 74 crystals, 83 quadrupole couplings of various elements lay typically 10% from the measured ones, and within 25% four times in five, though small ones can be far off."}, "notes": ["The gradients are for atoms at rest. Vzz is the tensor's principal value of largest size. A coupling is the size of eQVzz/h, for the isotope's tabulated quadrupole moment Q (Stone, IAEA, INDC(NDS)-0833, 2021).", "Spin–orbit coupling is left out, which can move the gradients at and beside Sb. In our tests it moved some heavy elements' by next to nothing, and Bi's in Bi₂Se₃ by over half.", "The gradient at Pd is what is left of large parts that cancel. In our repeats of gradients over 0.3 × 10²¹ V/m² that passed our other checks, our DFT code's and VASP's sizes differed by over a quarter at 3 of 36 sites of Pd and 12 of 55 of Pt."], "caution": "Some of these results are doubtful; see the notes after them.", "structure": {"cell": {"a": 4.552, "c": 11.038}, "sites": [["Ca", "2a", 0, 0, 0], ["Pd", "4d", 0, 0.5, 0.25], ["Sb", "4e", 0, 0, 0.3724]], "relaxed_in": "r²SCAN", "starting_structure": "a calculated one from the Alexandria database"}, "values": {"sites": {"Ca": {"Vzz_1e21_V_per_m2": -0.3, "asymmetry": 0.0, "isotope": "43Ca", "quadrupole_coupling_size_MHz": 0.296, "highest_NQR_line_MHz": 0.063}, "Pd": {"Vzz_1e21_V_per_m2": 0.93, "asymmetry": 0.0, "isotope": "105Pd", "quadrupole_coupling_size_MHz": 14.9, "highest_NQR_line_MHz": 4.46}, "Sb": {"Vzz_1e21_V_per_m2": 16.7, "asymmetry": 0.0, "Vzz_axis": "along c (towards a neighbouring Sb)", "isotope": "121Sb", "quadrupole_coupling_size_MHz": 220, "highest_NQR_line_MHz": 66.0}}}, "ground_state": {"method": "r²SCAN", "program": "our DFT code", "energy_above_hull_meV_per_atom": 48, "magnetic_order": "none"}, "notes_on_the_results": {"notes": ["By Löwdin's projections, Sb's p orbital along the axis of Vzz holds 1.02 electrons, and the two across it 1.29 each on average. These counts move charge from anions to cations, so they compare only between sites with like neighbours, and to about 0.03 electron. In our tests such counts followed large changes of a gradient, but not always those of about 10%.", "At Ca and Pd, a coarser mesh of k-points may change the gradient by up to a quarter, or by 0.04 × 10²¹ V/m² where it is small.", "The remaining notes are on the crystal's structure and ground state.", "Another structure of this formula, one built by analogy with a form of SrPd₂Sb₂, in space group P4/nmm, lies 19 meV per atom below the crystal."]}, "run_times": {"this_property": ["Our DFT code, r²SCAN single point with electric field gradients (5 atoms, 3,888 k-points): 12 s on 16 vCPUs (Intel Xeon).", "Our DFT code, r²SCAN single point with electric field gradients (5 atoms, 1,600 k-points): 21 s on 4 vCPUs (Intel Xeon).", "Our DFT code, r²SCAN single point (5 atoms, 864 k-points): 33 s on 4 vCPUs (Intel Xeon).", "Together these used 6.8 vCPU-minutes."]}}